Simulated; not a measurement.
{"material": "amorphous Al₆₄B₃₀Ge₆ oxide", "family": "silicate glasses and oxynitrides", "design": {"base": "Al", "second": "Ge", "second_percent": 6, "third": "B", "third_percent": 30, "fourth": null, "fourth_percent": 0, "nitrogen": 0}, "nominal_atomic_percent": {"Al": 25.3, "B": 11.86, "Ge": 2.37, "O": 60.47}, "method": "One cell of this glass, which learned potentials quenched from the melt and DFT then relaxed. One cell's values scatter about the glass's. Springs kept the hot anions from pairing. So fast a quench leaves more disorder than a real glass has, and the composition may really crystallise or unmix. VASP then calculated the cells in r²SCAN+rVV10 at one k-point, without spin. A cell counts as relaxed if no force is over 0.15 eV/Å. A learned potential proposes how the ions follow a strain or a field, and directions in which it slides are pinned. That can leave one cell's modulus a fifth too high. The moduli are Voigt's averages, an upper bound. Neighbours are counted within 1.32 times the cation's usual distance to its three nearest anions, and their means are over the cations. The mean bond length averages each kind of bond's median. The formation energy is from the elements' crystals and molecules, whose runs had their own cutoff and k-meshes, with no correction. The electrons' responses are plain r²SCAN's. The spectrum is of independent electrons on a finer mesh, with the empty bands raised by HSE06's shift. Tauc's line is fitted where α is 30,000 to 200,000 per cm, and no gap is given where it ends well below the cells' lowest transitions. The index is at 633 nm, from ε∞ in a finite field, with that spectrum's dispersion.", "check_against_measurements": {"summary": "Against measurements on dense films and bulk glasses of oxides and oxynitrides, this method's mean error, and its root-mean-square error in a change, were: density 1% low and 5% (45 cases); Young's modulus 18% low and 21% (29 cases); index 1% high and 3% (34 cases); dielectric constant κ 3% low and 37% (76 cases); Tauc gap 13% low and 23% (31 cases, and 1 with no value). Over amorphous materials of all sorts, they were 1% high and 2% for 50 bond lengths, and 1% high and 13% for 53 coordination numbers. No formation energy or thermal conductivity was compared.", "properties": {"density": {"bar": "met", "least_change_taken_as_resolved": "12%"}, "Young's modulus": {"bar": "missed, with an error in a change of 21% (23% among films), against a bar of 11% and 64% for predicting no change", "least_change_taken_as_resolved": "26%"}, "refractive index": {"bar": "missed, with an error in a change of 4.1% among films, against a bar of 3.5% and 19% for predicting no change", "least_change_taken_as_resolved": "7%"}, "dielectric constant κ": {"bar": "missed, with an error in a change of 37% (45% among films), against a bar of 15% and 90% for predicting no change", "least_change_taken_as_resolved": "57%"}, "Tauc gap": {"bar": "missed, with an error in a change of 23%, against a bar of 9% and 39% for predicting no change", "least_change_taken_as_resolved": "26%"}, "mean bond length": {"bar": "missed, with an error in a change of 2.7% among films, against a bar of 2% and 22% for predicting no change", "least_change_taken_as_resolved": "4%"}, "mean coordination number": {"bar": "missed, with an error in a change of 13% (15% among films), against a bar of 10% and 69% for predicting no change", "least_change_taken_as_resolved": "17%"}}}, "atoms_in_the_cell": {"Al": 26, "B": 12, "Ge": 2, "O": 61}, "density_g_per_cm3": 2.853, "youngs_modulus_gpa": 116.233, "mean_coordination": 4.05, "mean_bond_length_angstrom": 1.713, "formation_energy_ev_per_atom": -2.907, "static_dielectric_constant": 6.168, "refractive_index": 1.619, "tauc_gap_ev": 5.008, "bulk_modulus_gpa": 89.469, "shear_modulus_gpa": 45.281, "electronic_dielectric_constant": 2.585, "hse06_gap_between_levels_at_gamma_ev": 5.003, "failures": [], "structure_from_the_learned_potential": {"cubic_cell_side_angstrom": 10.449, "positions_angstrom": {"Al": [[0.512, 2.314, 0.612], [9.04, 7.719, 9.002], [5.159, 4.69, 0.579], [1.747, 8.907, 9.273], [4.156, 7.669, 7.655], [3.877, 4.777, 7.414], [10.32, 7.406, 0.844], [5.867, 0.736, 5.728], [4.846, 1.931, 1.846], [10.018, 4.86, 1.827], [1.015, 8.319, 3.692], [7.55, 6.002, 1.179], [6.404, 9.853, 8.068], [1.232, 6.398, 7.676], [9.0, 6.628, 4.217], [6.245, 8.213, 5.166], [6.548, 5.601, 8.408], [3.416, 6.321, 5.147], [6.38, 2.709, 8.254], [2.597, 0.059, 1.498], [8.636, 9.864, 4.534], [6.946, 3.772, 5.651], [4.23, 3.345, 4.747], [9.811, 10.234, 1.622], [4.475, 10.063, 10.062], [3.554, 2.873, 9.459]], "B": [[8.857, 6.442, 6.93], [7.313, 0.779, 3.067], [0.347, 0.418, 4.901], [5.434, 7.787, 2.41], [7.66, 9.867, 10.001], [3.709, 6.202, 2.171], [9.424, 2.124, 5.874], [2.45, 0.905, 8.327], [1.245, 1.765, 6.562], [8.434, 3.193, 10.397], [6.032, 4.246, 3.11], [1.639, 4.35, 9.294]], "Ge": [[3.657, 9.259, 4.237], [1.656, 2.449, 3.302]], "O": [[8.749, 5.815, 2.665], [4.675, 2.984, 0.376], [9.39, 2.226, 10.426], [2.956, 4.574, 8.97], [2.841, 9.317, 0.107], [4.41, 0.286, 1.256], [0.855, 0.633, 1.043], [10.021, 7.087, 7.388], [4.94, 3.344, 3.107], [8.691, 7.043, 0.173], [4.26, 0.148, 5.123], [8.402, 2.873, 5.552], [7.945, 9.158, 8.779], [7.895, 6.656, 7.941], [0.003, 9.514, 4.561], [0.239, 6.866, 4.19], [2.228, 2.015, 7.522], [6.614, 7.398, 1.992], [6.346, 4.722, 1.891], [6.379, 5.627, 10.134], [6.459, 9.451, 6.353], [7.01, 0.358, 4.375], [0.683, 5.13, 8.808], [3.533, 1.064, 9.21], [4.709, 3.281, 8.155], [0.543, 3.337, 2.146], [7.287, 3.006, 9.696], [1.395, 0.655, 5.806], [4.204, 7.502, 1.896], [6.91, 4.202, 7.367], [3.474, 5.856, 3.46], [2.441, 5.759, 6.582], [8.612, 0.233, 2.873], [0.472, 1.246, 3.711], [2.887, 1.8, 2.216], [4.404, 4.783, 5.707], [0.077, 8.664, 2.065], [2.497, 3.115, 4.635], [7.964, 8.147, 4.583], [2.552, 7.995, 4.812], [8.608, 9.97, 0.43], [5.612, 2.494, 5.488], [6.389, 1.109, 7.503], [1.599, 10.349, 8.347], [0.707, 5.979, 1.222], [8.702, 4.36, 0.672], [0.136, 2.574, 6.487], [8.592, 5.845, 5.782], [4.736, 7.502, 5.911], [4.81, 9.064, 8.513], [2.412, 9.572, 3.006], [2.426, 7.674, 8.196], [6.355, 10.338, 9.919], [6.657, 4.675, 4.202], [6.56, 1.485, 2.26], [9.429, 0.758, 5.557], [5.309, 8.581, 3.638], [3.672, 5.348, 1.138], [0.217, 8.201, 9.705], [1.659, 3.121, 10.004], [4.905, 6.126, 8.049]]}}, "structure_relaxed_by_dft": {"cubic_cell_side_angstrom": 10.435, "positions_angstrom": {"Al": [[0.514, 2.299, 0.609], [9.025, 7.717, 8.987], [5.146, 4.684, 0.568], [1.741, 8.897, 9.26], [4.145, 7.668, 7.635], [3.867, 4.774, 7.401], [10.31, 7.388, 0.841], [5.865, 0.737, 5.729], [4.834, 1.926, 1.846], [10.007, 4.847, 1.831], [1.016, 8.3, 3.697], [7.54, 5.985, 1.171], [6.401, 9.843, 8.055], [1.226, 6.398, 7.663], [8.992, 6.616, 4.21], [6.232, 8.205, 5.15], [6.531, 5.602, 8.391], [3.396, 6.305, 5.133], [6.368, 2.712, 8.237], [2.598, 0.05, 1.503], [8.622, 9.85, 4.544], [6.954, 3.774, 5.641], [4.229, 3.329, 4.753], [9.804, 10.211, 1.63], [4.471, 10.046, 10.053], [3.545, 2.871, 9.443]], "B": [[8.838, 6.438, 6.917], [7.307, 0.784, 3.061], [0.348, 0.403, 4.906], [5.43, 7.792, 2.391], [7.657, 9.861, 9.994], [3.689, 6.21, 2.152], [9.42, 2.121, 5.879], [2.462, 0.903, 8.315], [1.273, 1.766, 6.545], [8.413, 3.183, 10.385], [6.019, 4.24, 3.105], [1.628, 4.349, 9.282]], "Ge": [[3.645, 9.249, 4.248], [1.647, 2.434, 3.308]], "O": [[8.738, 5.809, 2.658], [4.66, 2.982, 0.381], [9.374, 2.218, 10.413], [2.947, 4.573, 8.956], [2.834, 9.309, 0.106], [4.411, 0.276, 1.266], [0.858, 0.623, 1.049], [10.003, 7.082, 7.379], [4.925, 3.333, 3.108], [8.68, 7.03, 0.169], [4.254, 0.159, 5.131], [8.409, 2.882, 5.543], [7.95, 9.163, 8.756], [7.872, 6.659, 7.927], [10.435, 9.484, 4.569], [0.25, 6.837, 4.183], [2.269, 2.014, 7.497], [6.61, 7.388, 1.981], [6.33, 4.718, 1.883], [6.369, 5.617, 10.115], [6.46, 9.438, 6.343], [7.003, 0.368, 4.375], [0.67, 5.127, 8.79], [3.546, 1.059, 9.204], [4.704, 3.285, 8.145], [0.532, 3.321, 2.145], [7.268, 2.998, 9.679], [1.411, 0.644, 5.799], [4.197, 7.51, 1.873], [6.898, 4.206, 7.353], [3.455, 5.872, 3.445], [2.429, 5.748, 6.572], [8.605, 0.226, 2.873], [0.46, 1.232, 3.712], [2.882, 1.787, 2.22], [4.391, 4.778, 5.694], [0.081, 8.64, 2.067], [2.498, 3.093, 4.645], [7.95, 8.13, 4.571], [2.539, 7.984, 4.826], [8.603, 9.951, 0.44], [5.62, 2.495, 5.486], [6.377, 1.111, 7.496], [1.59, 10.349, 8.349], [0.71, 5.957, 1.21], [8.684, 4.353, 0.676], [0.158, 2.573, 6.477], [8.58, 5.833, 5.769], [4.733, 7.49, 5.894], [4.803, 9.059, 8.493], [2.402, 9.556, 3.012], [2.418, 7.675, 8.173], [6.346, 10.322, 9.908], [6.643, 4.678, 4.2], [6.551, 1.495, 2.256], [9.415, 0.746, 5.578], [5.298, 8.582, 3.627], [3.663, 5.35, 1.121], [0.215, 8.188, 9.694], [1.655, 3.107, 9.986], [4.89, 6.127, 8.034]]}}, "run_times": ["melt and quench on the learned potential PET-MAD-S 1.6 (with VASP's single points, to correct its pressure), 6 runs (99 to 104 atoms): 3,633 to 6,654 s each on 4 vCPUs (AMD EPYC, Intel Xeon).", "r²SCAN+rVV10 relaxation in VASP, 6 runs (99 to 104 atoms): 381 to 623 s each on 16 vCPUs (AMD EPYC, Intel Xeon).", "r²SCAN response to a field in VASP, 4 runs (99 to 104 atoms): 570 to 905 s each on 16 vCPUs (AMD EPYC, Intel Xeon).", "r²SCAN+rVV10 force constants in VASP, 4 runs (99 to 104 atoms): 882 to 1,055 s each on 16 vCPUs (AMD EPYC).", "r²SCAN+rVV10 elastic constants in VASP, 5 runs (99 to 101 atoms): 952 to 1,770 s each on 16 vCPUs (AMD EPYC).", "HSE06 levels in VASP, 4 runs (99 to 104 atoms): 147 to 174 s each on 16 vCPUs (AMD EPYC).", "r²SCAN optical spectrum in VASP, 4 runs (99 to 104 atoms): 475 to 1,049 s each on 16 vCPUs (AMD EPYC).", "r²SCAN+rVV10 elastic constants in VASP, with no result: 1,218 s on 16 vCPUs (AMD EPYC)."]}